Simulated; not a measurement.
{"formula": "SrHoInCl6", "space_group": "P-31c", "property": "effective masses", "method": {"name": "r²SCAN+rVV10 without spin–orbit coupling or phonons, as the bare bands' conductivity masses, averaged over each edge's carriers at 300 K", "program": "Our DFT code and BoltzTraP2 26.3.1", "known_error": "We have no test with 4f electrons in the core, and in our tests against HSE06 with spin–orbit coupling, r²SCAN's mean masses were 8% off for the electrons of 12 semiconductors and 13% off for the holes of nine, which were mostly too light."}, "notes": ["A carrier's mass is the harmonic mean over directions.", "The distance to the next band is the least at one k-point, among the states within 0.1 eV of the edge.", "Spin–orbit coupling on its heavy atoms can change the masses markedly.", "Real 4f levels, which are left out, can lie within the gap, and then take the place of a band edge.", "The remaining notes are on the crystal's structure and ground state.", "Ho is calculated as trivalent, with its 4f electrons held in the core, so their moment and levels are left out. Its PAW file is pslibrary's, regenerated with an added f projector that was set by agreement with VASP.", "The gap in r²SCAN+rVV10 is usually too narrow, but the 4f levels that are left out, above all Pr's and Tb's, can really lie inside a wide gap, and make the real one narrower still."], "structure": {"cell": {"a": 7.285, "c": 12.505}, "sites": [["Sr", "2c", "1/3", "2/3", 0.25], ["Ho", "2d", "2/3", "1/3", 0.25], ["In", "2b", 0, 0, 0], ["Cl", "12i", 0.027, 0.3826, 0.6301]], "relaxed_in": "r²SCAN+rVV10", "starting_structure": "a calculated one from the Alexandria database"}, "values": {"electron_mass_mₑ": 1.7, "electron_masses_by_direction_mₑ": {"in the ab plane": 2.5, "along c": 0.98}, "electron_density_of_states_mass_mₑ": 3.3, "effective_density_of_conduction_states_at_300_K_per_cm3": 1.5e+20, "conduction_bottom_at": "M", "distance_to_the_next_conduction_band_eV": 0.07, "hole_mass_mₑ": 1.1, "hole_masses_by_direction_mₑ": {"in the ab plane": 1.1, "along c": 0.98}, "hole_density_of_states_mass_mₑ": 0.99, "effective_density_of_valence_states_at_300_K_per_cm3": 2.5e+19, "valence_top_at": "Γ", "distance_to_the_next_valence_band_eV": 0.33}, "ground_state": {"method": "r²SCAN+rVV10", "program": "our DFT code", "energy_above_hull_meV_per_atom": 59, "magnetic_order_without_4f_moments": "none"}, "run_times": {"this_property": ["Our DFT code, r²SCAN+rVV10 single point with band energies, 6 runs (18 atoms, 32 k-points): from 19 s (bands at 24 k-points) to 47 s (bands at 320 k-points) on 16 vCPUs, summing to 2.5 min.", "BoltzTraP2, band interpolation and Boltzmann transport (18 atoms, 8 bands, 261 irreducible k-points): 9 s on 4 vCPUs (AMD EPYC).", "Together these used 41 vCPU-minutes."]}}